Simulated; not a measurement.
{"formula": "RbSH", "space_group": "R3m", "property": "effective masses", "method": {"name": "r²SCAN+rVV10 without spin–orbit coupling or phonons, as the bare bands' conductivity masses, averaged over each edge's carriers at 300 K", "program": "The DFT code and BoltzTraP2 26.3.1", "known_error": "In our tests against HSE06 with spin–orbit coupling, r²SCAN's mean masses were 8% off for the electrons of 12 semiconductors and 13% off for the holes of nine, which were mostly too light."}, "notes": ["A carrier's mass is the harmonic mean over directions.", "The distance to the next band is the least at one k-point, among the states within 0.1 eV of the edge.", "Spin–orbit coupling splits a degenerate valence top, and can make the holes' density-of-states mass lighter.", "The remaining notes are on the crystal's structure and ground state.", "The gap in r²SCAN+rVV10 is typically 20 to 30% too narrow, by our tests."], "values": {"electron_mass_mₑ": 0.39, "electron_masses_by_direction_mₑ": {"in the ab plane": 0.38, "along c": 0.4}, "electron_density_of_states_mass_mₑ": 0.38, "effective_density_of_conduction_states_at_300_K_per_cm3": 5.9e+18, "conduction_bottom_at": "Γ", "distance_to_the_next_conduction_band_eV": 2.12, "hole_mass_mₑ": 1.9, "hole_masses_by_direction_mₑ": {"in the ab plane": 2.0, "along c": 1.8}, "hole_density_of_states_mass_mₑ": 2.9, "effective_density_of_valence_states_at_300_K_per_cm3": 1.2e+20, "valence_top_at": "Γ", "distance_to_the_next_valence_band_eV": 0.0}, "structure": {"cell": {"a": 5.181, "c": 9.881}, "sites": [["Rb", "3a", 0, 0, 0], ["H", "3a", 0, 0, 0.3657], ["S", "3a", 0, 0, 0.5019]], "relaxed_in": "r²SCAN+rVV10", "starting_structure": "a calculated one from the Alexandria database"}, "ground_state": {"method": "r²SCAN+rVV10", "program": "dft", "energy_above_hull_meV_per_atom": 16, "magnetic_order": "none"}, "notes_on_the_results": {"notes": ["Two bands meet at the valence top, to within 5 meV.", "The remaining notes are on the crystal's structure and ground state.", "The crystal lies 16 meV per atom above another structure of this formula, one built by analogy with a form of CsHS, in space group I4/m."]}, "run_times": {"this_property": ["r²SCAN+rVV10 single point with band energies, 6 runs (3 atoms, 5×5×5 k-mesh): from 4 s (bands at 16 k-points) to 14 s (bands at 320 k-points) on 4 vCPUs (Intel Xeon), summing to 50 s.", "BoltzTraP2, band interpolation and Boltzmann transport (3 atoms, 3 bands, 269 irreducible k-points): 39 s on 4 vCPUs (AMD EPYC).", "Together these used 5.9 vCPU-minutes."]}}